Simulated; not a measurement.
{"formula": "AuNb(PO4)2", "space_group": "C2/m", "property": "lattice thermal conductivity", "of": {"temperature_K": 300}, "method": {"name": "harmonic phonons by finite displacements in r²SCAN", "program": "Our DFT code for the forces and phonopy 4.13 for the interpolation, with our own scripts for the force constants and sums", "known_error": "In our tests of r²SCAN, 11 of 136 crystals with a measured structure had an imaginary mode, and in 7 crystals whose lowest mode was at 20i to 73i cm⁻¹, VASP's lay within 9 cm⁻¹ of it."}, "notes": ["Wavevectors q are in the reciprocal axes of the conventional cell.", "The values leave out spin–orbit coupling.", "The remaining notes are on the crystal's structure and ground state.", "In our tests on compounds of Rh, Ir, Pd, Pt or Au with oxygen or a halogen, the gap in r²SCAN was typically 30 to 50% narrower than HSE06's, which may itself be too wide.", "With spin–orbit coupling a gap in r²SCAN is usually too narrow, so it needn't be nearer the real one than the gap without."], "structure": {"cell": {"a": 8.915, "b": 5.263, "c": 8.488, "beta": 103.99}, "sites": [["Au", "2a", 0, 0, 0], ["Nb", "2c", 0, 0, 0.5], ["P", "4i", 0.2963, 0, 0.2965], ["O", "4i", 0.1764, 0, 0.4017], ["O", "4i", 0.2245, 0, 0.118], ["O", "8j", 0.0998, 0.2649, 0.6534]], "relaxed_in": "r²SCAN", "starting_structure": "a calculated one from the Alexandria database"}, "values": {"conductivity_W_per_m_K": null}, "ground_state": {"method": "r²SCAN", "program": "our DFT code", "energy_above_hull_meV_per_atom": 30, "magnetic_order": "none"}, "notes_on_the_results": {"notes": ["No conductivity was calculated, since the Boltzmann equation needs every phonon to be real.", "There are imaginary modes at 5 of the 6 wavevectors that were calculated. The lowest calculated mode is 54i cm⁻¹ at the zone-boundary point q = (1, 0, 0). It has 98% of its kinetic energy on O. O moves furthest. So the crystal would distort at 0 K, unless zero-point motion prevents it. Heat can make such a structure stable, which harmonic phonons can't show."]}, "run_times": {"this_property": ["Our DFT code, r²SCAN single point, 27 runs (12 atoms, 128 k-points): 23 to 33 s each on 4 vCPUs (AMD EPYC), summing to 12 min.", "Our DFT code, r²SCAN single point, 74 runs (24 atoms, 64 k-points): 10 to 27 s each on 16 vCPUs (AMD EPYC), summing to 20 min.", "Our DFT code, r²SCAN DFPT permittivity and Born charges with their ground state (12 atoms, 72 k-points, further k-points of its own for the field's response): 23 s on 16 vCPUs (AMD EPYC).", "phonopy, phonon spectrum and thermal properties from given force constants (12 atoms): 3 s on 4 vCPUs (AMD EPYC).", "phonopy, phonon density of states from given force constants (12 atoms): 2 s on 4 vCPUs (AMD EPYC).", "Together these used 6.3 vCPU-hours."]}}